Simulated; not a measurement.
{"formula": "PdVF6", "space_group": "P-1", "property": "lattice thermal conductivity", "of": {"temperature_K": 600}, "method": {"name": "the phonons' Boltzmann equation with three-phonon, four-phonon and isotope scattering but none by spins, and wave-like tunnelling between branches, on forces from r²SCAN+U", "program": "The DFT code, phono3py 4.13 and FourPhonon 1.3, with our own scripts for the force constants", "known_error": "In our test of r²SCAN near 300 K on 7 crystals with such strongly damped phonons, it was typically a factor of 1.4 from the measured value, and mostly too low. None of those was a metal or a magnet, or held hydrogen."}, "notes": ["The crystal is taken as perfectly ordered, and any mixing of its elements on one kind of site, as in a solid solution, would usually lower the conductivity, and greatly if their masses differ widely.", "The conductivity is a mean over directions, for the perfect lattice as it is at 0 K, whether or not that survives to this temperature.", "The force constants were fitted to the forces in 86 randomly displaced supercells, with Born charges found by perturbation theory with PBEsol+U, on the crystal as relaxed in that, with a U of 3.5 eV on Pd and 2.4 eV on V.", "The forces are those of the antiferromagnetic state that was calculated, at 0 K. Heat that the spins carry is left out, and so is their scattering of phonons. That scattering would lower the lattice's part, above all where the spins are disordered. In our test at 300 K, MnF₂, MnO and MnTe, and NiO and Fe₂O₃ with a U, came out at 0.7 to 1.4 times their measured conductivities, but Cr₂O₃ at 3.4 times.", "The strongest bonds set the cubic forces' share, which says little of a loosely held atom.", "The carriers' medians are weighted by the heat that each mode carries, and that of the free path needn't be the product of the other two. These medians follow whichever modes still carry the heat, so more scattering can raise them.", "Branches are counted from the lowest at each wavevector.", "The phonons' mesh has 1,331 wavevectors, and a listed mode's share of the heat is that of all its equivalent wavevectors together. The modes nearest Γ also stand for the longer waves that the mesh misses, so their shares, and those of the lowest frequencies, depend on the mesh. The four-phonon rates are sampled at random, so the lifetime and share of a mode that is scattered mostly that way can be far off.", "Tunnelling between branches is in the conductivity, and is left out of the shares of the heat and of the medians.", "An element's sites are numbered in the order in which the structure lists them.", "The heat capacity and the diffusivity too are the vibrations' alone.", "Wavevectors q are in the reciprocal axes of the conventional cell.", "The remaining notes are on the crystal's structure and ground state.", "r²SCAN+U can choose the wrong magnetic order, or give one to a crystal that really has none.", "With a U, an order of the d orbitals can distort a crystal far more than it really does."], "caution": "Some of these results are doubtful; see the notes after them.", "values": {"conductivity_W_per_m_K": 2.6, "conductivity_by_axis_W_per_m_K": {"a": 2.5, "b": 2.5, "c": 3.0}, "principal_conductivities_W_per_m_K": [2.1, 2.5, 3.1], "isotopically_pure_conductivity_W_per_m_K": 2.6, "conductivity_in_100_nm_grains_W_per_m_K": 2.2, "conductivity_by_axis_within_one_100_nm_grain_W_per_m_K": {"a": 2.1, "b": 2.1, "c": 2.5}, "frequency_below_which_heat_is_carried_in_100_nm_grains_cm-1": {"50%": 55, "90%": 162}, "percent_of_heat_by_the_lowest_three_branches_in_100_nm_grains": 84, "lattice_thermal_diffusivity_mm2_per_s": 0.84, "isochoric_heat_capacity_MJ_per_m3_K": 3.05, "heat_carriers": {"median_free_path_nm": 11, "median_speed_km_per_s": 2.9, "median_lifetime_ps": 3.7, "percent_of_heat_capacity_that_carries_half_the_heat": 1.1}, "frequency_below_which_heat_is_carried_cm-1": {"50%": 47, "90%": 143}, "percent_of_heat_by_frequency_cm-1": {"0 to 50": 52, "50 to 100": 34, "100 to 150": 4, "150 to 200": 3, "200 to 250": 1, "250 to 300": 1, "300 to 350": 1, "over 350": 4}, "percent_of_heat_by_branch": {"1": 40, "2": 31, "3": 15, "4": 2, "5": 1, "6": 1, "7 to 24": 9}, "modes_that_carry_the_most_heat": [{"branch": 1, "at": "q = (1/11, 0, −1/11)", "equivalent_wavevectors": 2, "frequency_cm-1": 19, "speed_km_per_s": 4.5, "lifetime_ps": 16, "percent_of_heat": 1.8}, {"branch": 1, "at": "q = (0, 1/11, 0)", "equivalent_wavevectors": 2, "frequency_cm-1": 18, "speed_km_per_s": 4.4, "lifetime_ps": 17, "percent_of_heat": 1.7}, {"branch": 2, "at": "q = (−1/11, 1/11, 1/11)", "equivalent_wavevectors": 2, "frequency_cm-1": 15, "speed_km_per_s": 2.8, "lifetime_ps": 39, "percent_of_heat": 1.5}, {"branch": 2, "at": "q = (1/11, −1/11, 0)", "equivalent_wavevectors": 2, "frequency_cm-1": 23, "speed_km_per_s": 4.0, "lifetime_ps": 16, "percent_of_heat": 1.4}, {"branch": 3, "at": "q = (1/11, 0, −1/11)", "equivalent_wavevectors": 2, "frequency_cm-1": 26, "speed_km_per_s": 4.6, "lifetime_ps": 12, "percent_of_heat": 1.3}, {"branch": 3, "at": "q = (0, 1/11, 0)", "equivalent_wavevectors": 2, "frequency_cm-1": 26, "speed_km_per_s": 4.2, "lifetime_ps": 14, "percent_of_heat": 1.3}, {"branch": 1, "at": "q = (0, 1/11, −1/11)", "equivalent_wavevectors": 2, "frequency_cm-1": 11, "speed_km_per_s": 2.9, "lifetime_ps": 31, "percent_of_heat": 1.3}, {"branch": 3, "at": "q = (0, 0, 1/11)", "equivalent_wavevectors": 2, "frequency_cm-1": 27, "speed_km_per_s": 4.1, "lifetime_ps": 16, "percent_of_heat": 1.3}], "heat_capacity_weighted_anharmonic_linewidth_percent_of_frequency": 7.5, "cubic_forces_at_classical_thermal_displacements_percent_of_harmonic": 30, "four_phonon_percent_of_heat_carrying_phonons_scattering": 22, "tunnelling_percent_of_conductivity": 18}, "structure": {"cell": {"a": 5.038, "b": 5.049, "c": 5.471, "alpha": 90.14, "beta": 116.81, "gamma": 119.74}, "sites": [["Pd", "1a", 0, 0, 0], ["V", "1g", 0, 0.5, 0.5], ["F", "2i", 0.1359, 0.7163, 0.26], ["F", "2i", 0.1438, 0.8756, 0.722], ["F", "2i", 0.4507, 0.5904, 0.7324]], "relaxed_in": "r²SCAN+U (U = 1 eV on V)", "starting_structure": "a calculated one from the Open Quantum Materials Database"}, "ground_state": {"method": "r²SCAN+U", "program": "dft", "energy_above_hull_meV_per_atom": 0, "magnetic_order": "antiferromagnetic"}, "notes_on_the_results": {"notes": ["The direction of the lowest principal value lies 17° from the normal to b and c.", "The conductivity would be 24% higher without four-phonon scattering, and unchanged in the relaxation-time approximation.", "Our own correction for the longest sound waves, which phono3py's mesh samples poorly, gives 9% of the conductivity.", "The grains' walls are taken to scatter every phonon. The conductivity in grains includes 0.47 W/(m K) of tunnelling, which was calculated again with the walls' scattering added to the modes' widths. The values by axis within one grain include tunnelling.", "Tunnelling isn't calculated again for the mean values without four-phonon scattering and with one isotope of each element, but is held at 0.47 W/(m K).", "By the fitted force constants, the lowest optical mode at Γ is 121 cm⁻¹, with 100% of its kinetic energy on F (52% on F3 and 33% on F1); and the lowest mode of the waves that double the cell, at q = (0, 1/2, 1/2), is 63 cm⁻¹, with 50% of its kinetic energy on Pd, 31% on F (15% on F2 and 15% on F3) and 18% on V. A mode can be low because its atoms are heavy, so these shares needn't show which atom is held most loosely.", "At 600 K its phonons are strongly damped. Heat then also shifts their frequencies, which is left out, and can change the value by a third or more.", "A separate calculation of its harmonic spectrum, by frozen waves, found no imaginary mode at its own wavevectors.", "The remaining notes are on the crystal's structure and ground state.", "The crystal's relaxation began in space group R-3 with 8 atoms in the primitive cell, and didn't keep that symmetry.", "Against the structure on which the magnetic orders were first compared, the lowest one's relaxation strains the crystal by up to 1.7% and shifts atoms by up to 0.08 Å.", "The crystal has moments on Pd, which has no U, and in our tests on such compounds the gap in r²SCAN+U was typically a third of HSE06's."]}, "run_times": {"this_property": ["Drawing of randomly displaced supercells: 2 s on 4 vCPUs (Intel Xeon).", "r²SCAN+U single point, 90 runs (spin-polarised): from 26 s (48 atoms, 12 k-points) to 6.9 min (80 atoms, 12 k-points) on 16 vCPUs (AMD EPYC), summing to 2.1 h.", "PBEsol+U single point, 4 runs (16 atoms, spin-polarised): from 10 s (24 k-points, light settings) to 20 s (54 k-points) on 4 vCPUs (AMD EPYC), summing to 60 s.", "PBEsol+U single point (16 atoms, 192 k-points, spin-polarised): 12 s on 16 vCPUs (AMD EPYC).", "PBEsol+U search for the lowest filling of the orbitals, 2 runs (16 atoms, 12 k-points, spin-polarised, light settings): 7 to 41 s each on 4 vCPUs (AMD EPYC).", "PBEsol+U relaxation (16 atoms, 54 k-points, spin-polarised, 7 steps): 17 s on 16 vCPUs (AMD EPYC).", "PBEsol+U single point with band energies, 2 runs (16 atoms, 192 k-points, spin-polarised): 14 s (bands at 133 k-points) and 18 s (bands at 36 k-points) on 16 vCPUs (AMD EPYC).", "PBEsol+U DFPT permittivity and Born charges with their ground state (16 atoms, 108 k-points, further k-points of its own for the field's response, spin-polarised): 71 s on 16 vCPUs (AMD EPYC).", "phono3py and FourPhonon, phonon Boltzmann transport with three-phonon scattering and randomly sampled four-phonon processes, after a fit of force constants to given forces (8 atoms, 1,331 three-phonon q-points): 11 min on 16 vCPUs (AMD EPYC).", "Together these used 37 vCPU-hours."]}}